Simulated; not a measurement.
{"formula": "Ti2Ni2IrCuAl2", "space_group": "P-4m2", "property": "orbital make-up of the electronic states", "method": {"name": "r²SCAN, with Löwdin's projections of the states", "program": "our DFT code", "known_error": "In our tests on 61 crystals, our DFT code and VASP agreed within 0.05 eV on a centre and 1 point on a share nine times in ten, but another choice of orbitals often changes a share by 10 to 60% of itself, and typically moves a centre by 0.1 eV, or by 0.3 for an early metal's d and 0.7 for a metal's p."}, "notes": ["Our DFT code projects the states on free atoms' orbitals, made orthogonal by Löwdin's method, and our own script averages over energy, so counts and shares are approximate.", "A shell's centre is the mean energy of the middle 80% of its filled states, over all its element's atoms, and its marks are the means around their 10% and 90% points. Its count includes its share of the bonds, so a formally empty shell has one too.", "Energies are from the Fermi level, and states are counted down to −12 eV, or −17 for Ti 3d and Al 3p. A shell may have gaps between its marks, so its centre is a mean and needn't be a level. Weight in a distant band can pull a mark far out, and the centre too.", "Densities of states are of both spins, and are converged to about 5%, except beside narrow peaks and in dips. Those at the Fermi level are averaged over about 0.1 eV, so beside a steep edge they take in its tail.", "The rest of the states lies in shells that aren't named, such as most elements' outer s, or in no orbital, as between the atoms. Most metals' empty p shells aren't projected on, so their neighbours' counts and shares take in part of that weight.", "These states are calculated without spin–orbit coupling, which would split Ir 5d."], "caution": "The crystal's structure or ground state is in some doubt; see the notes after the results.", "values": {"filled_shells": {"Ti 3d": {"electrons_per_atom": 2.9, "centre_eV": -2.68, "lower_mark_eV": -5.5, "upper_mark_eV": -0.4}, "Ni 3d": {"electrons_per_atom": 8.9, "centre_eV": -2.37, "lower_mark_eV": -3.8, "upper_mark_eV": -1.1}, "Ir 5d": {"electrons_per_atom": 8.1, "centre_eV": -3.82, "lower_mark_eV": -5.6, "upper_mark_eV": -1.7}, "Cu 3d": {"electrons_per_atom": 9.7, "centre_eV": -3.94, "lower_mark_eV": -4.7, "upper_mark_eV": -2.7}, "Al 3p": {"electrons_per_atom": 2.7, "centre_eV": -3.85, "lower_mark_eV": -6.6, "upper_mark_eV": -1.0}}, "states_at_the_fermi_level_per_eV_per_atom": 0.59, "mean_states_per_eV_per_atom_in_ranges_from_the_fermi_level": {"−1.5 to 0 eV": 0.51, "−0.3 to 0 eV": 0.61, "0 to 0.3 eV": 0.61, "0 to 1.5 eV": 0.77}, "shares_at_the_fermi_level_percent": {"Ti 3d": 34, "Ni 3d": 33, "Ir 5d": 12, "Al 3p": 10, "Cu 3d": 2, "the rest": 9}, "states_at_the_fermi_level_per_eV_per_atom_of_its_element": {"Ti 3d": 0.8, "Ni 3d": 0.78, "Ir 5d": 0.59, "Cu 3d": 0.1, "Al 3p": 0.24}}, "structure": {"cell": {"a": 4.195, "c": 6.016}, "sites": [["Ti", "2g", 0, 0.5, 0.2532], ["Ni", "1a", 0, 0, 0], ["Ni", "1c", 0.5, 0.5, 0.5], ["Ir", "1b", 0.5, 0.5, 0], ["Cu", "1d", 0, 0, 0.5], ["Al", "2g", 0, 0.5, 0.7436]], "relaxed_in": "r²SCAN", "starting_structure": "a calculated one from the Open Quantum Materials Database"}, "ground_state": {"method": "r²SCAN", "program": "our DFT code", "energy_above_hull_meV_per_atom": 27, "magnetic_order": "antiferromagnetic", "kind_of_order_is_decided_in_this_method": false}, "notes_on_the_results": {"notes": ["Within 1.5 eV of the Fermi level the density of states, per eV and atom and averaged over about 0.1 eV, is highest (1.30) at the upper end of that range. Within 1.5 eV of the Fermi level it is lowest (0.38) at −0.80 eV.", "The remaining notes are on the crystal's structure and ground state.", "The magnetic order is undecided, since the lowest states are too close to rank with confidence. DFT often gives a metal weak moments that the real one lacks, so this one's may not be real.", "In its magnetic order, a distortion shifts atoms by up to 0.01 Å, which is averaged out in the structure that is given."]}, "run_times": {"this_property": ["Our DFT code, r²SCAN single point with density of states (32 atoms, 150 k-points, 891-point k-mesh for the density of states, spin-polarised): 10 min on 16 vCPUs (AMD EPYC)."]}}